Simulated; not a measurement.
{"formula": "K4PaPu3S8", "space_group": "R-3m", "property": "electric field gradients and quadrupole couplings", "method": {"name": "r²SCAN+rVV10", "program": "dft", "known_error": "In our tests on 74 crystals, none a known magnet or with a U, 83 quadrupole couplings lay typically 10% from the measured ones, but small ones can be far off, and in four salts with nearly degenerate d orbitals Fe's Mössbauer splittings were mostly 1.6 to 3 times too large."}, "notes": ["The gradients are for atoms at rest. Vzz is the tensor's principal value of largest size. A coupling is the size of eQVzz/h, for the isotope's tabulated quadrupole moment Q (Stone, IAEA, INDC(NDS)-0833, 2021). A site's number counts its element's sites in the structure's order.", "Spin–orbit coupling is left out, which can move the gradients at and beside Pa and Pu. In our tests it moved some heavy elements' by next to nothing, and Bi's in Bi₂Se₃ by over half.", "The gradients are those of the magnetic state, whose order, uneven filling of the orbitals or slight distortion can give a site a gradient or an asymmetry that the structure's symmetry forbids. Where it makes a site's atoms differ, the largest is given. An NQR line leaves out the hyperfine field of that order, which would split it.", "The remaining notes are on the crystal's structure and ground state.", "Few compounds of Pa have been made, so a missing competing phase is likelier than usual.", "A partly filled 5f shell has several states in r²SCAN, and a calculation can end in one that is up to 0.1 eV per atom above the lowest, with another gap and another ranking of the magnetic orders.", "The ground state's moments on protactinium and plutonium are the spins alone, without the orbital moments that spin–orbit coupling brings. The real moments on protactinium and plutonium, and their order, may be quite different, or they may vanish.", "r²SCAN+rVV10 can give a metal moments that are too large, or that the real one lacks, and can choose the wrong order."], "caution": "Some of these results are doubtful; see the notes after them.", "values": {"sites": {"K1": {"Vzz_1e21_V_per_m2": -1.28, "asymmetry": 0.0, "Vzz_axis": "along c", "isotope": "39K", "quadrupole_coupling_size_MHz": 1.87, "highest_NQR_line_MHz": 0.935}, "K2": {"Vzz_1e21_V_per_m2": -1.58, "asymmetry": 0.38, "Vzz_axis": "along c", "isotope": "39K", "quadrupole_coupling_size_MHz": 2.3, "highest_NQR_line_MHz": 1.18}, "Pa": {"Vzz_1e21_V_per_m2": null}, "Pu": {"Vzz_1e21_V_per_m2": null}, "S1": {"Vzz_1e21_V_per_m2": 0.25, "asymmetry": 0.0, "isotope": "33S", "quadrupole_coupling_size_MHz": 0.412, "highest_NQR_line_MHz": 0.206}, "S2": {"Vzz_1e21_V_per_m2": 0.32, "asymmetry": 0.19, "isotope": "33S", "quadrupole_coupling_size_MHz": 0.532, "highest_NQR_line_MHz": 0.267}}}, "structure": {"cell": {"a": 8.28, "c": 21.713}, "sites": [["K", "3a", 0, 0, 0], ["K", "9e", 0.5, 0, 0], ["Pa", "3b", 0, 0, 0.5], ["Pu", "9d", 0.5, 0, 0.5], ["S", "6c", 0, 0, 0.2361], ["S", "18h", 0.1623, 0.8377, 0.5688]], "relaxed_in": "r²SCAN+rVV10", "starting_structure": "a calculated one from the Alexandria database"}, "ground_state": {"method": "r²SCAN+rVV10", "program": "dft", "energy_above_hull_meV_per_atom": 2, "magnetic_order": "ferromagnetic", "kind_of_order_is_decided_in_this_method": false}, "notes_on_the_results": {"notes": ["In 10²¹ V/m², Vzz comes out as +9.74 (asymmetry 0.00) at Pa and +14.6 (asymmetry 0.14) at Pu. That isn't given as a value, since the f shell may be partly filled, and this calculation can't be relied on for which of its orbitals are filled.", "At S1 and S2, a coarser mesh of k-points may change the gradient by up to a quarter, or by 0.04 × 10²¹ V/m² where it is small.", "The remaining notes are on the crystal's structure and ground state.", "The magnetic order is undecided, since the lowest states are too close to rank with confidence.", "The ground state's Fermi level lies less than 0.1 eV above a gap of about 0.3 eV, with 1 electron between them for every 16 atoms. r²SCAN puts the filled 5f levels of protactinium and plutonium too high and the empty ones too low, which can close a gap, and then makes its magnetic order unreliable."]}, "run_times": {"this_property": ["r²SCAN+rVV10 single point with electric field gradients, 2 runs (16 atoms, spin-polarised): 1.7 min (6×6×6 k-mesh) and 2.1 min (448 k-points) on 16 vCPUs."]}}